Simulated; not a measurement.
{"formula": "HfB", "space_group": "Pnma", "property": "vacancy", "of": {"defect": "Hf vacancy", "charge": 0}, "method": {"name": "r²SCAN supercell, relaxed in a fixed cell", "program": "dft", "known_error": "In 25 pure metals the vacancy's energy was 0.3 eV from the measured one on average and up to 1.1 eV off; no alloy or metallic compound was checked, and of magnetic compounds only two oxides, whose O vacancies were 0.3 and 0.9 eV too high."}, "notes": ["It is in a supercell of 64 atoms that repeats every 9.8 Å.", "Its cell was run without spin, so no moment was looked for.", "The values leave out spin–orbit coupling."], "caution": "Some of these results are doubtful; see the notes after them.", "structure": {"cell": {"a": 6.522, "b": 3.218, "c": 4.921}, "sites": [["Hf", "4c", 0.1779, 0.25, 0.1253], ["B", "4c", 0.0292, 0.25, 0.5944]], "relaxed_in": "r²SCAN", "starting_structure": "a calculated one from the Alexandria database"}, "values": {"formation_energy_with_its_atom_put_in_its_element_eV": 5.02, "the_same_with_no_atom_moved_eV": 5.31, "element_as": "hcp Hf (space group P6_3/mmc)", "change_of_net_moment_muB": null}, "ground_state": {"method": "r²SCAN", "program": "dft", "energy_above_hull_meV_per_atom": 14, "magnetic_order": "none"}, "notes_on_the_results": {"notes": ["Relaxing moves the nearest atoms: 7 B by between 0.03 Å inwards and 0.11 Å outwards.", "A learned potential (PET-OMat) gave DFT its first guess, and found no other low minimum by pushing the atoms around this vacancy.", "The crystal lies above a mixture that has elemental Hf, so Hf's chemical potential in it may be above the element's, which would raise the energy by as much."]}, "run_times": {"this_property": ["The learned potential PET-OMat, relaxations of a supercell with a vacancy (63 atoms, 1 defect position): 28 s on 16 vCPUs (AMD EPYC).", "r²SCAN relaxation in a fixed cell (63 atoms, 3×3×3 k-mesh, 5 steps): 6 s on one H100 GPU.", "r²SCAN relaxation in a fixed cell (64 atoms, 3×3×3 k-mesh, 4 steps): 85 s on 16 vCPUs (Intel Xeon).", "r²SCAN single point, 3 runs: from 13 s (8 atoms, 216 k-points) to 4.5 min (63 atoms, 3×3×3 k-mesh) on 4 vCPUs (Intel Xeon), summing to 5.1 min.", "r²SCAN single point (63 atoms, 192 k-points): 10 s on one H100 GPU.", "Together these used 51 vCPU-minutes and 16 s of an H100.", "Its runs, timed or not, include those on the perfect crystal, but not any shared ones behind its element's energy."]}}